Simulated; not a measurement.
{"material": "amorphous Bi₆₀Ba₄₀ oxide", "family": "optical oxide films and glasses", "design": {"base": "Bi", "second": "Ba", "second_percent": 40, "third": null, "third_percent": 0, "fourth": null, "fourth_percent": 0}, "nominal_atomic_percent": {"Ba": 17.39, "Bi": 26.09, "O": 56.52}, "method": "One cell of this glass, which learned potentials quenched from the melt and DFT then relaxed. One cell's values scatter about the glass's. Springs kept the hot anions from pairing. So fast a quench leaves more disorder than a real glass has, and the composition may really crystallise or unmix. VASP then calculated the cells in r²SCAN+rVV10 at one k-point, without spin. A cell counts as relaxed if no force is over 0.15 eV/Å. A learned potential proposes how the ions follow a strain or a field, and directions in which it slides are pinned. That can leave one cell's modulus a fifth too high. The moduli are Voigt's averages, an upper bound. Neighbours are counted within 1.32 times the cation's usual distance to its three nearest anions, and their means are over the cations. The mean bond length averages each kind of bond's median. The formation energy is from the elements' crystals and molecules, whose runs had their own cutoff and k-meshes, with no correction. The electrons' responses are plain r²SCAN's. ε∞ and the Born charges are from our DFT code, by perturbation theory on a 3×3×3 mesh, and the ions' part of κ from its r²SCAN+rVV10 forces at one k-point. For the charges and the ions' part, our DFT code first relaxed each cell's atoms and volume again, in r²SCAN+rVV10. ε∞, the other values and any relaxed structure shown are of the cells as VASP had relaxed them. The spectrum is VASP's, of independent electrons on a 2×2×2 mesh, with the empty bands raised by HSE06's shift. Tauc's line is fitted where α is 30,000 to 200,000 per cm, and no gap is given where it ends well below the cells' lowest transitions. The index is at 633 nm, from our DFT code's ε∞, with that spectrum's dispersion.", "check_against_measurements": {"summary": "Against measurements on dense films and bulk glasses of oxides and oxynitrides, this method's mean error, and its root-mean-square error in a change, were: density 1% low and 5% (45 cases); Young's modulus 18% low and 21% (29 cases); index 1% high and 3% (34 cases); dielectric constant κ 3% low and 37% (76 cases); Tauc gap 13% low and 23% (31 cases, and 1 with no value). Over amorphous materials of all sorts, they were 1% high and 2% for 50 bond lengths, and 1% high and 13% for 53 coordination numbers. No formation energy or thermal conductivity was compared. Those cases had ε∞, the Born charges and the forces from VASP, so the index and κ with our DFT code's haven't been compared with measurements.", "properties": {"density": {"bar": "met", "least_change_taken_as_resolved": "12%"}, "Young's modulus": {"bar": "missed, with an error in a change of 21% (23% among films), against a bar of 11% and 64% for predicting no change", "least_change_taken_as_resolved": "26%"}, "refractive index": {"bar": "missed, with an error in a change of 4.1% among films, against a bar of 3.5% and 19% for predicting no change", "least_change_taken_as_resolved": "7%"}, "dielectric constant κ": {"bar": "missed, with an error in a change of 37% (45% among films), against a bar of 15% and 90% for predicting no change", "least_change_taken_as_resolved": "57%"}, "Tauc gap": {"bar": "missed, with an error in a change of 23%, against a bar of 9% and 39% for predicting no change", "least_change_taken_as_resolved": "26%"}, "mean bond length": {"bar": "missed, with an error in a change of 2.7% among films, against a bar of 2% and 22% for predicting no change", "least_change_taken_as_resolved": "4%"}, "mean coordination number": {"bar": "missed, with an error in a change of 13% (15% among films), against a bar of 10% and 69% for predicting no change", "least_change_taken_as_resolved": "17%"}}}, "atoms_in_the_cell": {"Ba": 17, "Bi": 26, "O": 56}, "density_g_per_cm3": 6.497, "youngs_modulus_gpa": null, "mean_coordination": 5.163, "mean_bond_length_angstrom": 2.484, "formation_energy_ev_per_atom": -1.874, "static_dielectric_constant": 16.089, "refractive_index": 2.056, "tauc_gap_ev": 3.319, "bulk_modulus_gpa": null, "shear_modulus_gpa": null, "electronic_dielectric_constant": 3.954, "hse06_gap_between_levels_at_gamma_ev": 3.288, "failures": [], "structure_from_the_learned_potential": {"cubic_cell_side_angstrom": 13.453, "positions_angstrom": {"Ba": [[5.092, 5.403, 8.621], [7.562, 0.702, 2.12], [12.746, 13.174, 2.957], [8.669, 10.913, 12.836], [10.374, 3.191, 0.501], [8.31, 12.251, 5.619], [1.797, 6.75, 13.2], [8.707, 6.902, 3.279], [11.462, 6.14, 11.135], [11.893, 9.039, 0.483], [2.021, 2.187, 7.075], [6.194, 8.876, 6.172], [8.193, 8.697, 9.597], [5.39, 3.211, 5.245], [3.878, 0.169, 0.387], [12.076, 5.754, 6.705], [6.255, 10.288, 2.273]], "Bi": [[4.884, 6.92, 2.685], [2.153, 5.861, 6.095], [5.504, 1.215, 8.237], [8.603, 5.894, 7.071], [1.758, 10.19, 1.766], [12.363, 5.828, 2.165], [9.145, 3.405, 4.582], [4.996, 8.335, 12.321], [2.119, 0.664, 10.337], [8.621, 7.212, 13.15], [9.934, 8.995, 6.291], [3.078, 4.026, 2.081], [13.152, 8.392, 3.913], [4.924, 13.01, 4.465], [6.317, 4.089, 0.855], [5.6, 11.439, 10.971], [7.089, 1.287, 11.711], [11.567, 0.051, 12.546], [12.174, 2.734, 9.801], [1.315, 5.46, 9.705], [3.944, 3.522, 11.629], [0.786, 2.929, 13.172], [1.103, 11.469, 12.204], [0.431, 3.297, 4.171], [3.149, 8.499, 9.092], [9.998, 10.828, 2.844]], "O": [[4.47, 4.709, 13.402], [8.876, 9.944, 4.366], [11.826, 1.028, 0.902], [0.39, 1.391, 4.835], [6.138, 8.1, 3.746], [6.659, 0.743, 4.638], [11.309, 7.867, 3.109], [1.681, 12.033, 0.734], [2.303, 2.317, 1.225], [5.493, 2.262, 12.693], [11.357, 11.555, 13.167], [2.58, 3.452, 4.081], [10.096, 7.405, 7.9], [7.542, 10.96, 10.574], [0.358, 6.759, 10.998], [0.687, 4.176, 6.083], [4.872, 9.227, 10.216], [6.527, 6.051, 1.703], [7.056, 6.832, 8.003], [10.43, 12.515, 3.975], [7.615, 4.761, 5.136], [6.947, 7.722, 11.923], [2.924, 12.3, 11.599], [10.54, 4.902, 4.641], [8.583, 8.762, 1.037], [1.996, 4.352, 12.128], [13.272, 10.511, 2.398], [2.68, 1.787, 12.005], [1.237, 9.37, 13.394], [3.192, 6.679, 10.167], [0.312, 7.506, 2.013], [5.109, 3.282, 2.39], [0.076, 6.522, 4.727], [4.455, 8.29, 1.206], [5.275, 12.776, 2.385], [12.355, 4.659, 9.094], [3.404, 4.444, 7.0], [6.134, 3.106, 7.887], [8.452, 1.711, 13.16], [0.173, 0.014, 11.991], [9.836, 8.271, 11.838], [8.37, 11.755, 1.916], [11.918, 3.434, 11.738], [5.983, 11.292, 4.977], [4.153, 7.763, 7.493], [3.855, 1.707, 9.493], [6.439, 12.955, 12.53], [11.291, 6.251, 0.402], [0.762, 2.324, 9.613], [8.566, 7.498, 5.686], [8.754, 3.349, 2.536], [8.493, 10.056, 7.266], [1.122, 6.56, 7.817], [4.309, 1.136, 6.577], [0.482, 4.651, 1.045], [5.59, 10.3, 12.787]]}}, "structure_relaxed_by_dft": {"cubic_cell_side_angstrom": 13.034, "positions_angstrom": {"Ba": [[5.195, 5.238, 8.597], [7.072, 0.788, 1.931], [12.543, 12.837, 2.783], [8.449, 10.82, 12.449], [9.914, 3.356, 0.33], [8.123, 12.033, 5.484], [1.737, 6.567, 12.853], [8.439, 6.712, 3.204], [10.823, 6.2, 10.359], [11.451, 8.758, 0.369], [1.969, 1.978, 6.844], [6.085, 8.68, 6.103], [7.815, 8.615, 9.347], [5.272, 3.18, 5.131], [3.592, 0.214, 0.441], [11.858, 5.809, 6.332], [6.094, 9.916, 2.144]], "Bi": [[4.553, 6.689, 2.927], [2.37, 5.658, 5.974], [5.637, 0.99, 7.982], [8.523, 5.672, 7.002], [2.042, 10.043, 1.709], [11.861, 5.568, 2.3], [8.926, 3.193, 4.394], [4.872, 7.623, 11.544], [2.077, 0.466, 9.971], [8.355, 7.123, 12.788], [9.827, 8.855, 6.168], [2.885, 3.903, 2.005], [0.054, 8.087, 3.728], [4.638, 12.625, 4.42], [6.098, 4.155, 0.699], [5.32, 10.944, 10.777], [6.806, 1.044, 11.27], [11.081, 0.271, 12.061], [11.749, 2.596, 9.243], [1.14, 5.193, 9.496], [3.778, 3.355, 11.153], [0.547, 2.737, 12.682], [0.717, 11.096, 11.867], [0.392, 3.2, 4.132], [2.843, 8.088, 8.595], [9.802, 10.521, 2.813]], "O": [[4.192, 4.639, 12.883], [8.667, 9.643, 4.349], [11.558, 1.309, 0.771], [0.473, 1.24, 4.804], [5.98, 7.9, 3.75], [6.378, 0.838, 4.477], [11.056, 7.727, 3.578], [1.275, 11.867, 0.747], [2.011, 2.153, 1.321], [5.384, 2.242, 12.338], [11.182, 11.351, 12.841], [2.578, 3.391, 4.067], [9.947, 7.222, 7.936], [7.266, 11.117, 10.103], [0.169, 6.629, 10.666], [0.681, 4.061, 6.059], [4.776, 8.749, 9.679], [6.076, 6.136, 1.567], [6.924, 6.695, 7.716], [10.324, 12.156, 4.011], [7.548, 4.648, 5.086], [6.515, 6.589, 10.899], [2.647, 11.797, 11.263], [10.51, 4.526, 4.436], [8.576, 8.672, 1.175], [1.796, 4.24, 11.614], [0.097, 10.008, 2.584], [2.519, 1.691, 11.615], [1.37, 9.201, 12.967], [3.092, 6.46, 9.936], [0.042, 7.284, 1.724], [4.961, 3.213, 2.234], [0.216, 5.826, 3.954], [3.567, 8.048, 1.716], [4.975, 12.253, 2.318], [11.91, 4.578, 8.628], [3.463, 4.219, 6.955], [6.181, 2.957, 7.783], [8.367, 1.361, 12.599], [0.082, 0.184, 11.311], [9.413, 8.35, 11.429], [8.143, 11.533, 2.001], [11.46, 3.23, 11.208], [5.763, 10.986, 5.012], [3.919, 7.26, 7.028], [4.178, 1.219, 9.535], [6.058, 12.439, 12.369], [10.24, 6.144, 0.231], [0.78, 2.316, 9.228], [8.631, 7.22, 5.587], [8.345, 3.418, 2.401], [8.338, 9.901, 7.133], [1.228, 6.566, 7.6], [4.25, 0.988, 6.455], [0.213, 4.441, 1.026], [5.951, 9.443, 12.208]]}}, "notes_on_the_results": {"why_null": "Values of youngs_modulus_gpa, bulk_modulus_gpa and shear_modulus_gpa that aren't known to be sound are left out."}, "run_times": ["r²SCAN response to a field in our DFT code, 8 runs (99 to 101 atoms): 43 to 54 s each on one H100.", "r²SCAN+rVV10 relaxation in our DFT code, 4 runs (99 to 101 atoms): 212 to 401 s each on 8 vCPUs (AMD EPYC, Intel Xeon).", "r²SCAN+rVV10 force constants in our DFT code, along moves proposed by the learned potential PET-MAD-S 1.6, 4 runs (99 to 101 atoms): 157 to 216 s each on 8 vCPUs (AMD EPYC)."]}